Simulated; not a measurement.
{"formula": "Pd2O3", "space_group": "Cmmm", "property": "Bader charges", "method": {"name": "r²SCAN, with Bader's analysis of the density", "program": "our DFT code", "known_error": "In our tests on over 100 crystals, our DFT code's and VASP's mean charges of an element differed by 0.01 e in the median, and by about 0.3 e at most, in perchlorates, where our DFT code's match a calculation with all the electrons."}, "notes": ["Sites are numbered by element in the order of the structure's list, and are given only where an element's atoms differ by 0.05 e or more.", "A Bader charge is not an oxidation state: in a salt it's usually smaller, and in an alloy it also counts how the atoms share the space.", "Our own script averages the atoms' charges, and gives any maximum of the density on a bond between two like atoms of a non-metal or metalloid to those atoms.", "Electrons between the atoms, as in an electride, count as an atom's unless the density has a maximum there.", "The remaining notes are on the crystal's structure and ground state.", "Without a U, r²SCAN can turn an insulating oxide or halide with moments into a metal.", "r²SCAN can give a metal moments that are too large, or that the real one lacks, and can choose the wrong order."], "caution": "The crystal's structure or ground state is in some doubt; see the notes after the results.", "structure": {"cell": {"a": 7.366, "b": 10.049, "c": 3.07}, "sites": [["Pd", "2a", 0, 0, 0], ["Pd", "2b", 0.5, 0, 0], ["Pd", "4f", 0.25, 0.25, 0.5], ["O", "4j", 0, 0.1411, 0.5], ["O", "8p", 0.1993, 0.3716, 0]], "relaxed_in": "r²SCAN", "starting_structure": "a calculated one from the Open Quantum Materials Database"}, "values": {"mean_charges_e": {"Pd": 1.25, "O": -0.84}, "charges_of_unlike_sites_e": {"Pd1": 1.17, "Pd2": 1.04, "Pd3": 1.4}, "mean_basin_volumes_Å3": {"Pd": 13.0, "O": 10.2}}, "ground_state": {"method": "r²SCAN", "program": "our DFT code", "energy_above_hull_meV_per_atom": 0, "magnetic_order": "ferromagnetic", "kind_of_order_is_decided_in_this_method": false}, "notes_on_the_results": {"notes": ["The remaining notes are on the crystal's structure and ground state.", "The magnetic order is undecided, since the lowest states are too close to rank with confidence."]}, "run_times": {"this_property": ["Our DFT code, r²SCAN single point with Bader charges (10 atoms, 768 k-points, spin-polarised): 26 s on 16 vCPUs (AMD EPYC)."]}}